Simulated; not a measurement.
{"formula": "NiRhO2", "space_group": "R-3m", "property": "optical response and colour of a metal", "method": {"name": "r²SCAN+U (U = 2.4 eV on Ni)", "program": "dft", "known_error": "In our tests on 21 metals, its reflectance near 633 nm missed the measured one by 4 percentage points in the median, but by 19 to 28 in copper, TiN and AuAl₂, and in an earlier test by 38 in VN."}, "notes": ["The spectrum is that of independent particles, without local fields or spin–orbit coupling. The free electrons' damping isn't calculated, but taken as 0.1 eV. The transitions between bands are smeared by 0.1 eV, and their lifetimes, which would smooth peaks and dips, are left out.", "A reflectance is a flat surface's at normal incidence, and the colour is that of its mirror reflection in daylight. They and ε are means over polarisations. The film is free-standing and has that mean ε, and the sunlight is AM1.5G. The sphere is far smaller than the wavelength, and a value for a range is a mean over photon energy.", "These are the figures of the magnetic order that is given, and can change much with that order. The plasma energy and colour can be far off if the moments are false.", "The lowest plasmon is taken as the first energy at which ε₁ rises through zero with an ε₂ under 2, or under 5 if that zero is sharp. The strongest peak of energy loss can lie far higher. Over 8 eV ε₁ often grazes zero, so the plasmon can be many eV wide, and another zero could have counted. Its energy hasn't been tested against measurement.", "The remaining notes are on the crystal's structure and ground state.", "r²SCAN+U can choose the wrong magnetic order, or give one to a crystal that really has none."], "caution": "The crystal's structure or ground state is in some doubt; see the notes after the results.", "values": {"unscreened_plasma_energy_of_free_electrons_eV": 5.42, "least_unscreened_plasma_energy_over_polarisations_eV": 2.83, "polarisation_of_plasmon_and_onset": "across c", "lowest_plasmon_eV": 22.13, "interband_onset_eV": null, "reflectance_percent": {"450 nm": 36, "550 nm": 56, "633 nm": 67, "650 nm": 69}, "permittivity_at_633_nm": {"ε1": -7.4, "ε2": 7.1}, "interband_ε2": {"0.5 eV": 20, "0.75 eV": 22, "1 eV": 29, "1.25 eV": 23, "1.5 eV": 12, "2 eV": 6.5, "3 eV": 5.4, "5 eV": 3.6}, "plasmonic_quality_−ε1/ε2_at_633_nm": 1.0, "colour_CIELAB": {"L*": 80, "a*": 4, "b*": 21, "C*": 21}, "sunlight_absorbed_by_an_opaque_piece_percent": 34, "daylight_through_a_10_nm_film_percent": 54, "width_of_hyperbolic_range_eV": 0.09, "absorption_of_a_small_sphere_in_water_um2_per_um3": {"400 to 700 nm": 40, "700 to 1350 nm": 4.6}, "mean_interband_ε2_from_800_to_2500_nm": 22}, "structure": {"cell": {"a": 2.883, "c": 17.864}, "sites": [["Ni", "3a", 0, 0, 0], ["Rh", "3b", 0, 0, 0.5], ["O", "6c", 0, 0, 0.3935]], "relaxed_in": "r²SCAN+U (U = 2.4 eV on Ni)", "starting_structure": "a calculated one from the Alexandria database"}, "ground_state": {"method": "r²SCAN+U", "program": "dft", "energy_above_hull_meV_per_atom": 135, "magnetic_order": "ferrimagnetic"}, "notes_on_the_results": {"notes": ["The free electrons' plasma energy is 5.42 eV (6.3 across c and 2.8 along c). The plasmon is given for light polarised across c, where the crystal conducts best. That polarisation's ε₁ first rises through zero at 3.16 eV, but with an ε₂ of 4.6 that is too damped to count as a plasmon. With such a loss a zero counts only if its width is under a fifth of its energy, and this one's width is 2.99 eV. The lowest zero that is sharp, or has little loss, is the plasmon at 22.13 eV. By axis, the lowest plasmons are: none under 8 eV (a zero at 3.16 eV is too damped) across c and 5.26 eV (a zero at 0.37 eV is too damped) along c.", "Up to 8 eV, the mean ε₂ of the transitions between bands has local peaks of 30 at 1.0 eV, 7.6 at 3.7 eV and 3.8 at 5.9 eV. For light polarised across c, the ε₂ of the transitions between bands is already over 1 at 0.3 eV, the lowest energy that is looked at, so no onset is given. A clear window, in which it stays under 1 just above the plasmon, is looked for only where the plasmon lies under 5 eV.", "At 633 nm, by axis, ε is −7.5 + 5.0i across c and −7.1 + 11i along c. Depending on the polarisation, it reflects 70% across c and 60% along c, a contrast of 10 points.", "Between 0.5 and 5 eV, a small sphere of it in water absorbs with its most prominent peak at 2.40 eV, where its cross-section for each volume is 53 μm² per μm³ and ε is −3.2 + 4.0i for the polarisation that absorbs most. By 5 eV that cross-section has risen further, to 85. The sphere's plasmon needs ε₁ near −3.5 and a small ε₂.", "From 0.45 eV to 0.54 eV the crystal is hyperbolic: ε₁ is negative for one polarisation and positive for another, and in both larger in size than ε₂. The loss matters least at 0.48 eV, where ε is −164 + 54i across c and 30 + 26i along c. Its lower end is set by the positive ε₁, and just beyond it ε is 22 + 23i along c. Its upper end is set by the positive ε₁, and just beyond it ε is 36 + 36i along c.", "The remaining notes are on the crystal's structure and ground state.", "The crystal comes out as a metal with its U, which suits insulators: a U favours moments, and an order of charges or orbitals that would open a gap can be missed.", "The ground state leaves out spin–orbit coupling, which is strong on Rh, and can change or remove the moments, and with them the order and any gap."]}, "run_times": {"this_property": ["r²SCAN+U single point with independent-particle optics (4 atoms, 6,125 k-points, 50 bands, k·p interpolation between the k-points, spin-polarised): 52 s on 16 vCPUs (AMD EPYC)."]}}